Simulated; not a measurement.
{"formula": "Bi2InCrO6", "space_group": "P2_1/c", "property": "surface energy and band edges", "of": {"face": "(0 0 1)", "termination": "BiO, with O at 1.48 Å beneath it as cut"}, "method": {"name": "r²SCAN+U (U = 1 eV on Cr) on a slab, with HSE06 for the band edges that are marked so", "program": "dft", "known_error": "Magnets with a gap are untested, and on ten faces of other crystals ionisation energies were on average 0.8 eV too low in r²SCAN and 0.4 eV off in HSE06, and up to 1.7 and 1.1 too low. No slab in those tests had a U."}, "notes": ["The slab was started in the crystal's magnetic order, and no other was tried at the face.", "The band edges are the crystal's own, and leave out the face's states in the gap.", "The moments are sizes, for each element's outermost atoms, however deep those lie. Each is within a sphere whose radius is about 0.4 of its atom's shortest bond, so a change in that bond at the face changes the value by that alone.", "The cut parts a slightly buckled plane of atoms, and a face that ends in the whole plane can have very different values.", "With a U, the d or f electrons at a face may have several states, and no other was sought.", "The slab is bare and stoichiometric. A learned potential (PET-OMat) chose its cut and starting positions, from which r²SCAN+U relaxed it, with its middle held. A reconstruction may have been missed.", "The remaining notes are on the crystal's structure and ground state.", "In our tests on oxides, the gap in r²SCAN with a U missed measured ones by 0.5 eV on average, and was about as often too wide as too narrow.", "With spin–orbit coupling a gap in r²SCAN+U is usually too narrow, so it needn't be nearer the real one than the gap without.", "r²SCAN+U can choose the wrong magnetic order, or give one to a crystal that really has none."], "caution": "The crystal's structure or ground state is in some doubt; see the notes after the results.", "structure": {"cell": {"a": 5.473, "b": 5.841, "c": 9.632, "beta": 124.46}, "sites": [["Bi", "4e", 0.2348, 0.0469, 0.7448], ["In", "2a", 0, 0, 0], ["Cr", "2d", 0.5, 0, 0.5], ["O", "4e", 0.1452, 0.1785, 0.4554], ["O", "4e", 0.2692, 0.7047, 0.4443], ["O", "4e", 0.3722, 0.0371, 0.2605]], "relaxed_in": "r²SCAN+U (U = 1 eV on Cr)", "starting_structure": "a calculated one from the Alexandria database", "slab": {"atoms": 60, "thickness_A": 23.8, "surface_cell": {"a": 5.47, "b": 5.84, "gamma": 90.0}}}, "values": {"surface_energy_J_per_m2": 1.09, "ionisation_energy_eV": 4.41, "electron_affinity_eV": 2.52, "ionisation_energy_hse06_eV": 4.95, "electron_affinity_hse06_eV": 2.15, "gap_at_face_eV": 1.58, "empty_surface_states_below_conduction_bottom_eV": 0.31, "tensile_surface_stress_averaged_over_directions_N_per_m": 2.3, "outer_atoms_move_out_from_slab_middle_A": {"Bi": 0.13, "O": -0.16}, "moment_within_spheres_of_topmost_atoms_μB": {"Cr": 2.39}, "their_moment_within_spheres_in_the_crystal_μB": {"Cr": 2.46}}, "ground_state": {"method": "r²SCAN+U", "program": "dft", "energy_above_hull_meV_per_atom": 45, "magnetic_order": "ferromagnetic", "kind_of_order_is_decided_in_this_method": false}, "notes_on_the_results": {"notes": ["The cut breaks 12.5 Bi–O (2.34 to 2.52 Å) and 6.3 In–O (2.17 Å) bonds per nm², besides 12.5 Bi–O (2.83 to 2.84 Å) contacts, for the two new faces together.", "The values leave out spin–orbit coupling, which takes the crystal's gap from 1.89 to 1.69 eV, and can move both band edges.", "The remaining notes are on the crystal's structure and ground state.", "The magnetic order is undecided, since the lowest states are too close to rank with confidence.", "The gap depends on the order: in r²SCAN+U and on the same k-points, another state, with opposed spins and no net moment, has a gap that is 0.30 eV wider."]}, "run_times": {"this_property": ["The learned potential PET-OMat, first guess at the structure, which DFT may not use (20 atoms): 10 s on 4 vCPUs (AMD EPYC).", "The learned potential PET-OMat, screening and relaxations of candidate slabs, 3 runs (at most 96 atoms): from 59 s (1 face) to 4.3 min (14 faces) on 16 vCPUs, summing to 6.3 min.", "r²SCAN+U relaxation in a fixed cell, 8 runs (9 k-points, spin-polarised, cell with vacuum): from 53 s (60 atoms, 8 steps) to 2.2 min (60 atoms, 7 steps) on 16 vCPUs, summing to 13 min.", "r²SCAN+U single point, 15 runs (spin-polarised): from 13 s (20 atoms, 60 k-points) to 1.8 min (60 atoms, 16 k-points, cell with vacuum) on 16 vCPUs, summing to 13 min.", "r²SCAN+U single point with band energies, 4 runs (60 atoms, spin-polarised, cell with vacuum): from 3.9 min (12 k-points, bands at 22 k-points) to 6.5 min (12 k-points, bands at 29 k-points) on 16 vCPUs (Intel Xeon), summing to 21 min.", "r²SCAN+U single point with band energies (20 atoms, 36 k-points, bands at 1 k-point, spin-polarised): 32 s on 4 vCPUs (Intel Xeon).", "HSE06 single point with band energies (20 atoms, 36 k-points, bands at 4 k-points, spin-polarised): 2.1 min on 16 vCPUs (Intel Xeon).", "HSE06 single point, 4 runs (40 atoms, spin-polarised, cell with vacuum): from 3.9 min (9 k-points) to 6.2 min (6 k-points) on 16 vCPUs (Intel Xeon), summing to 21 min.", "Together these used 20 vCPU-hours.", "These runs were for 4 cuts of its faces together."]}}